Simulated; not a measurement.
{"series": "Zr on Y's site in different crystals", "what_changes": "the host, in order of its band gap", "about": "These values are gathered from the members' own records, and the series may have further members that aren't given here. A pair of members is compared in the methods that have both. The methods disagree on it if two put it in opposite orders, each by more than any stated margin, and it's otherwise too close to tell if one is within that margin. Signs are counted likewise. A percentage is null where the mean size is within the margin. Agreement between methods doesn't show that they're right.", "quantities": [{"quantity": "the acceptor level, at which it turns negative, in eV above the valence-band top", "methods_and_checks": ["Each member is one guest atom in a supercell at one k-point, corrected for the cell's size, and usually by a larger cell in r²SCAN, which in narrow gaps has four. With VASP its structures were searched for in PBEsol and relaxed in r²SCAN, with rVV10 where that is named. The hybrids HSE06 and DD-RSH-CAM, in our DFT code, start mainly from those and from each other's, and r²SCAN's levels are set against HSE06's band edges, so the three aren't independent. Spin–orbit coupling is left out. Where an element has several sites, members may be on different ones. A value that isn't settled is left out, and the members' own records have further doubts. On 104 measured levels r²SCAN was 14% of the gap off on average, which passed our mark. It missed on 3d metals on a site and in Ge. On 105 measured levels HSE06 was 13% of the gap off on average, which passed our mark. It missed on 3d metals on a site, on interstitials and in Ge. On 98 measured levels DD-RSH-CAM was 16% of the gap off on average, which passed our mark. It missed on 3d metals on a site, on interstitials, in Ge, on single acceptors, on interstitial hydrogen and on 3d metals. The tests of the method as it's run here weren't blind: the calculation, and our rules for which values count, were refined after results on those cases had been seen, though nothing was fitted to them. In earlier blind tests against measurement, all three passed our mark on hydrogen and missed it on single donors, and r²SCAN passed it on 3d metals and missed it on single acceptors. A level in the gap is never negative, so the tally of signs says nothing here."], "members": [{"member": "YAl3N4 (Cm)", "note": "None is counted, though there may be one, in each method."}, {"member": "Y2O3 (Ia-3)", "note": "None is counted, though there may be one, in r²SCAN.", "HSE06": 5.43, "DD-RSH-CAM": 6.53}, {"member": "Y3Al5O12 (Ia-3d)", "r²SCAN": 6.16, "HSE06": 6.24, "DD-RSH-CAM": 7.56}, {"member": "YOF (R-3m)", "r²SCAN": 5.92, "HSE06": 5.99, "DD-RSH-CAM": 7.32}], "agreement": {"margin": 0.05, "all methods": {"on_each_member's_sign": {"agree": 3, "disagree": 0}, "on_each_pair's_order": {"agree": 3, "disagree": 0}}, "DD-RSH-CAM against HSE06": {"on_each_member's_sign": {"agree": 3, "disagree": 0}, "on_each_pair's_order": {"agree": 3, "disagree": 0}, "mean_difference": 1.25, "mean_absolute_difference_as_percent_of_the_mean_size": 21.2, "mean_absolute_difference_in_changes_between_members_as_percent_of_their_mean_size": 28.4}, "r²SCAN against HSE06": {"on_each_member's_sign": {"agree": 2, "disagree": 0}, "on_each_pair's_order": {"agree": 1, "disagree": 0}, "mean_difference": -0.075, "mean_absolute_difference_as_percent_of_the_mean_size": 1.2, "mean_absolute_difference_in_changes_between_members_as_percent_of_their_mean_size": 4.0}}}, {"quantity": "formation energy from the elements at 0 K, with the Fermi level in mid-gap, in eV", "methods_and_checks": ["The guest comes from its element at 0 K, and any atom that it replaces returns to its own, so no compound limits their chemical potentials. The Fermi level is in the middle of HSE06's gap, and each method has its own lowest charge there. The elements have r²SCAN's structures and magnetic orders in each method, but for weak moments and moves worth under 0.05 eV, and any change that r²SCAN found in a larger supercell is added in each. Unless it's noted otherwise, the r²SCAN and rev-vdW-DF2 values are VASP's, shifted by our DFT code's difference from it on single points in r²SCAN. The HSE06 value comes from the same code and supercells as its levels, with no dispersion forces. The rev-vdW-DF2 value comes from single points in VASP on r²SCAN's structures and spins, at each charge within 0.5 eV of the lowest in r²SCAN. HSE06's and rev-vdW-DF2's formation energies haven't been checked against measurements."], "members": [{"member": "YAl3N4 (Cm)", "note": "HSE06's value rests on elemental Y and Zr, and a hybrid is poorly suited to a metal with partly filled d bands.", "r²SCAN": -1.35, "HSE06": -1.3, "rev-vdW-DF2": -1.15}, {"member": "Y2O3 (Ia-3)", "note": "HSE06's value rests on elemental Y and Zr, and a hybrid is poorly suited to a metal with partly filled d bands.", "r²SCAN": -0.35, "HSE06": -0.36, "rev-vdW-DF2": -0.16}, {"member": "Y3Al5O12 (Ia-3d)", "note": "HSE06's value rests on elemental Y and Zr, and a hybrid is poorly suited to a metal with partly filled d bands.", "r²SCAN": 0.34, "HSE06": 0.41, "rev-vdW-DF2": 0.38}, {"member": "YOF (R-3m)", "note": "HSE06's value rests on elemental Y and Zr, and a hybrid is poorly suited to a metal with partly filled d bands.", "r²SCAN": 0.55, "HSE06": 0.53, "rev-vdW-DF2": 0.72}], "agreement": {"margin": 0.1, "all methods": {"on_each_member's_sign": {"agree": 4, "disagree": 0}, "on_each_pair's_order": {"agree": 6, "disagree": 0}}, "HSE06 against r²SCAN": {"on_each_member's_sign": {"agree": 4, "disagree": 0}, "on_each_pair's_order": {"agree": 6, "disagree": 0}, "mean_difference": 0.0225, "mean_absolute_difference_as_percent_of_the_mean_size": 5.8, "mean_absolute_difference_in_changes_between_members_as_percent_of_their_mean_size": 5.2}, "rev-vdW-DF2 against r²SCAN": {"on_each_member's_sign": {"agree": 4, "disagree": 0}, "on_each_pair's_order": {"agree": 6, "disagree": 0}, "mean_difference": 0.15, "mean_absolute_difference_as_percent_of_the_mean_size": 23.2, "mean_absolute_difference_in_changes_between_members_as_percent_of_their_mean_size": 7.8}}}, {"quantity": "the donor level, at which it stops being positive, in eV below the conduction-band bottom", "methods_and_checks": ["Each member is one guest atom in a supercell at one k-point, corrected for the cell's size, and usually by a larger cell in r²SCAN, which in narrow gaps has four. With VASP its structures were searched for in PBEsol and relaxed in r²SCAN, with rVV10 where that is named. The hybrids HSE06 and DD-RSH-CAM, in our DFT code, start mainly from those and from each other's, and r²SCAN's levels are set against HSE06's band edges, so the three aren't independent. Spin–orbit coupling is left out. Where an element has several sites, members may be on different ones. A value that isn't settled is left out, and the members' own records have further doubts. On 104 measured levels r²SCAN was 14% of the gap off on average, which passed our mark. It missed on 3d metals on a site and in Ge. On 105 measured levels HSE06 was 13% of the gap off on average, which passed our mark. It missed on 3d metals on a site, on interstitials and in Ge. On 98 measured levels DD-RSH-CAM was 16% of the gap off on average, which passed our mark. It missed on 3d metals on a site, on interstitials, in Ge, on single acceptors, on interstitial hydrogen and on 3d metals. The tests of the method as it's run here weren't blind: the calculation, and our rules for which values count, were refined after results on those cases had been seen, though nothing was fitted to them. In earlier blind tests against measurement, all three passed our mark on hydrogen and missed it on single donors, and r²SCAN passed it on 3d metals and missed it on single acceptors. A level in the gap is never negative, so the tally of signs says nothing here."], "members": [{"member": "Y2O3 (Ia-3)", "note": "It isn't settled in r²SCAN.", "HSE06": 0.61, "DD-RSH-CAM": 0.96}, {"member": "Y3Al5O12 (Ia-3d)", "r²SCAN": 1.28, "HSE06": 1.34, "DD-RSH-CAM": 2.01}, {"member": "YOF (R-3m)", "r²SCAN": 1.12, "HSE06": 1.07, "DD-RSH-CAM": 1.76}], "agreement": {"margin": 0.05, "all methods": {"on_each_member's_sign": {"agree": 3, "disagree": 0}, "on_each_pair's_order": {"agree": 3, "disagree": 0}}, "DD-RSH-CAM against HSE06": {"on_each_member's_sign": {"agree": 3, "disagree": 0}, "on_each_pair's_order": {"agree": 3, "disagree": 0}, "mean_difference": 0.57, "mean_absolute_difference_as_percent_of_the_mean_size": 56.6, "mean_absolute_difference_in_changes_between_members_as_percent_of_their_mean_size": 46.6}, "r²SCAN against HSE06": {"on_each_member's_sign": {"agree": 2, "disagree": 0}, "on_each_pair's_order": {"agree": 1, "disagree": 0}, "mean_difference": -0.005, "mean_absolute_difference_as_percent_of_the_mean_size": 4.6, "mean_absolute_difference_in_changes_between_members_as_percent_of_their_mean_size": 40.7}}}]}